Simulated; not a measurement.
{"formula": "Hg3Tl4S2", "space_group": "C2/m", "property": "band gap", "method": {"name": "HSE06, without phonons or spin–orbit coupling, but for the values that name the coupling", "program": "dft", "known_error": "In our tests HSE06 closed several narrow gaps, of up to 0.3 eV, and an optical one of 0.75 eV. A zero can also be false where the real crystal has a lower symmetry."}, "notes": ["The calculation keeps the crystal's symmetry, so it could miss a gap that needs orbitals or charges to order, or atoms to pair."], "structure": {"cell": {"a": 13.319, "b": 4.075, "c": 9.539, "beta": 99.13}, "sites": [["Hg", "2a", 0, 0, 0], ["Hg", "4i", 0.3362, 0, 0.517], ["Tl", "4i", 0.0319, 0, 0.6895], ["Tl", "4i", 0.3211, 0, 0.8602], ["S", "4i", 0.3327, 0, 0.1791]], "relaxed_in": "r²SCAN+rVV10", "starting_structure": "a calculated one from the Alexandria database"}, "values": {"band_gap_eV": 0.0, "band_gap_with_spin_orbit_eV": 0.0}, "ground_state": {"method": "r²SCAN+rVV10", "program": "dft", "energy_above_hull_meV_per_atom": 74, "band_gap_eV": 0.0, "band_gap_with_spin_orbit_eV": 0.0, "magnetic_order": "none"}, "notes_on_the_results": {"notes": ["When HSE06 is made self-consistent with spin–orbit coupling, any gap is still under 0.05 eV.", "The remaining notes are on the crystal's structure and ground state.", "Spin–orbit coupling takes the ground state's density of states at the Fermi level from 0.11 to 0.14 per eV per atom."]}, "run_times": {"this_property": ["HSE06 single point with band energies (9 atoms, 60 k-points, bands at 7 k-points): 37 s on 16 vCPUs (Intel Xeon).", "HSE06+SOC single point with band energies (9 atoms, 60 k-points, bands at 3 k-points): 3.7 min on 32 vCPUs (Intel Xeon).", "Together these used 2.1 vCPU-hours."]}}